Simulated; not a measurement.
{"formula": "CsMn2GeI8", "space_group": "C2/m", "property": "orbital make-up of the electronic states", "method": {"name": "r²SCAN+U+rVV10 (U = 1.7 eV on Mn), with Löwdin's projections of the states", "program": "our DFT code", "known_error": "In our tests on eleven compounds of Cr to Ni, VASP's U, which acts on other orbitals than our DFT code's, gave the d states 1 to 9 points more of the valence edge, in one made the lowest empty state another band's, and moved the d states' centre up by up to 0.4 eV and the anion's p down by up to 0.6 in the five where those were compared, while another choice of orbitals often changes a share by 10 to 60% of itself."}, "notes": ["Our DFT code projects the states on free atoms' orbitals, made orthogonal by Löwdin's method, and our own script averages over energy, so counts and shares are approximate.", "A shell's centre is the mean energy of the middle 80% of its filled states, over all its element's atoms, and its marks are the means around their 10% and 90% points. Its count includes its share of the bonds, so a formally empty shell has one too.", "Energies are from the Fermi level, and states are counted down to −12 eV, or −17 for Cs 5p, Ge 4s, Ge 4p and I 5p. A shell may have gaps between its marks, so its centre is a mean and needn't be a level. Weight in a distant band can pull a mark far out, and the centre too.", "The U lowers the filled states of the shell that it acts on and raises the empty ones, so these figures depend on its size.", "Densities of states are of both spins, and are converged to about 5%, except beside narrow peaks and in dips. Those at the Fermi level are averaged over about 0.1 eV, so beside a steep edge they take in its tail.", "The empty d shell of Cs isn't projected on, though those of Ca, Sr and Ba are. So the other atoms' figures take in part of that weight, and can read up to about a fifth higher than they would beside one of those three.", "The rest of the states lies in shells that aren't named, such as most elements' outer s, or in no orbital, as between the atoms. Most metals' empty p shells aren't projected on, so their neighbours' counts and shares take in part of that weight.", "These states are calculated without spin–orbit coupling, which would split Cs 5p and I 5p.", "The remaining notes are on the crystal's structure and ground state.", "r²SCAN+U+rVV10 can choose the wrong magnetic order, or give one to a crystal that really has none."], "caution": "The crystal's structure or ground state is in some doubt; see the notes after the results.", "structure": {"cell": {"a": 11.937, "b": 8.11, "c": 10.353, "beta": 100.93}, "sites": [["Cs", "2a", 0, 0, 0], ["Mn", "4i", 0.3871, 0, 0.7046], ["Ge", "2c", 0, 0, 0.5], ["I", "4i", 0.2342, 0, 0.4741], ["I", "4i", 0.3217, 0, 0.9352], ["I", "8j", 0.0446, 0.2507, 0.7025]], "relaxed_in": "r²SCAN+U+rVV10 (U = 1.7 eV on Mn)", "starting_structure": "a calculated one from the Alexandria database"}, "values": {"filled_shells": {"Cs 5p": {"electrons_per_atom": 6.0, "centre_eV": -7.65, "lower_mark_eV": -7.7, "upper_mark_eV": -7.6}, "Mn 3d": {"electrons_per_atom": 5.2, "centre_eV": -3.97, "lower_mark_eV": -4.4, "upper_mark_eV": -1.9}, "Ge 4s": {"electrons_per_atom": 1.8, "centre_eV": -7.4, "lower_mark_eV": -11.5, "upper_mark_eV": -0.9}, "Ge 4p": {"electrons_per_atom": 2.1, "centre_eV": null, "lower_mark_eV": null, "upper_mark_eV": -2.0}, "I 5p": {"electrons_per_atom": 5.4, "centre_eV": -1.74, "lower_mark_eV": -3.7, "upper_mark_eV": -0.5}}, "states_at_the_fermi_level_per_eV_per_atom": 0.14, "mean_states_per_eV_per_atom_in_ranges_from_the_fermi_level": {"−1.5 to 0 eV": 1.18, "−0.3 to 0 eV": 0.47, "0 to 0.3 eV": 0.17, "0 to 1.5 eV": 0.055}, "shares_at_the_fermi_level_percent": {"I 5p": 81, "Ge 4s": 14, "Mn 3d": 3, "the rest": 2}, "states_at_the_fermi_level_per_eV_per_atom_of_its_element": {"Mn 3d": 0.026, "Ge 4s": 0.24, "Ge 4p": 0.003, "I 5p": 0.17}}, "ground_state": {"method": "r²SCAN+U+rVV10", "program": "our DFT code", "energy_above_hull_meV_per_atom": 115, "magnetic_order": "ferromagnetic"}, "notes_on_the_results": {"notes": ["Part of Ge 4p lies far down, among the s bands, which pull its lower mark down to −12.3 eV, and can pull its centre too, which comes out at −4.52 eV, so neither is given as a value.", "Within 1.5 eV of the Fermi level the density of states, per eV and atom and averaged over about 0.1 eV, is highest (1.52) at −0.90 eV. It stays above half of that from −2.53 to −0.33 eV, which reaches beyond those 1.5 eV. Within 1.5 eV of the Fermi level it is lowest (0.000) at the upper end of that range.", "The remaining notes are on the crystal's structure and ground state.", "The electrons with a U may settle in several states, and this is the lowest that a search found in this cell.", "The crystal comes out as a metal with its U, which suits insulators: a U favours moments, and an order of charges or orbitals that would open a gap can be missed.", "Spin–orbit coupling takes the ground state's density of states at the Fermi level from 0.14 to 0.20 per eV per atom."]}, "run_times": {"this_property": ["Our DFT code, r²SCAN+U+rVV10 single point with density of states (12 atoms, 144 k-points, 700-point k-mesh for the density of states, spin-polarised): 3.6 min on 16 vCPUs (Intel Xeon)."]}}